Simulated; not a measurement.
{"formula": "MgRh4Zn8", "space_group": "I4/mmm", "property": "electric field gradients and quadrupole couplings", "method": {"name": "r²SCAN", "program": "dft", "known_error": "In our tests on 74 crystals, 83 quadrupole couplings of various elements lay typically 10% from the measured ones, and within 25% four times in five, though small ones can be far off."}, "notes": ["The gradients are for atoms at rest. Vzz is the tensor's principal value of largest size. A coupling is the size of eQVzz/h, for the isotope's tabulated quadrupole moment Q (Stone, IAEA, INDC(NDS)-0833, 2021). A site's number counts its element's sites in the structure's order."], "caution": "Some of these results are doubtful; see the notes after them.", "values": {"sites": {"Mg": {"Vzz_1e21_V_per_m2": 1.38, "asymmetry": 0.0, "isotope": "25Mg", "quadrupole_coupling_size_MHz": 6.62, "highest_NQR_line_MHz": 1.99}, "Rh": {"Vzz_1e21_V_per_m2": -12.1, "asymmetry": 0.16}, "Zn1": {"Vzz_1e21_V_per_m2": 9.34, "asymmetry": 0.91, "Vzz_axis": "at right angles to c (towards a neighbouring Mg)", "isotope": "67Zn", "quadrupole_coupling_size_MHz": 27.6, "highest_NQR_line_MHz": 7.39}, "Zn2": {"Vzz_1e21_V_per_m2": -9.47, "asymmetry": 0.96, "Vzz_axis": "at right angles to c", "isotope": "67Zn", "quadrupole_coupling_size_MHz": 27.9, "highest_NQR_line_MHz": 7.44}}}, "structure": {"cell": {"a": 8.378, "c": 5.629}, "sites": [["Mg", "2a", 0, 0, 0], ["Rh", "8f", 0.25, 0.25, 0.25], ["Zn", "8i", 0.3173, 0, 0], ["Zn", "8j", 0.2679, 0.5, 0]], "relaxed_in": "r²SCAN", "starting_structure": "a guess, made by putting other elements into a known structure and scaling its cell"}, "ground_state": {"method": "r²SCAN", "program": "dft", "energy_above_hull_meV_per_atom": 67, "magnetic_order": "none"}, "notes_on_the_results": {"notes": ["At Mg and Rh, a coarser mesh of k-points may change the gradient by up to a quarter, or by 0.04 × 10²¹ V/m² where it is small.", "Where the asymmetry is near 1, Vzz's sign and axis say little."]}, "run_times": {"this_property": ["r²SCAN single point with electric field gradients (13 atoms, 1,215 k-points): 14 s on 16 vCPUs (AMD EPYC).", "r²SCAN single point with electric field gradients (13 atoms, 500 k-points): 28 s on 4 vCPUs (AMD EPYC).", "Together these used 5.6 vCPU-minutes."]}}